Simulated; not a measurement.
{"formula": "YAlO3", "space_group": "P6_3/mmc", "property": "the gap in a hybrid that is tuned to an exact condition in this crystal", "method": {"name": "an optimally tuned hybrid, starting from the crystal as relaxed in r²SCAN", "program": "Our DFT code; Quantum ESPRESSO 7.5 and the patched development version 8.0dev_s227 for the tuning; Wannier90 4.0.3", "run_in": "an optimally tuned hybrid with spin–orbit coupling", "in_general": "It is a PBE-based variant of Wing et al.'s hybrid (arXiv:2012.03278). Exact exchange has a share 1/ε∞ at long range. At short range it is tuned until removing an electron from a valence Wannier function costs its level's depth. Elements beyond Ni bring spin–orbit coupling. On 16 simple solids' measured cells, ours missed measured gaps by 0.13 eV on average, 0.4 at worst, allowing for omitted zero-point motion. Quantum ESPRESSO gives the energies, Wannier90 the function, pydefect the images' term and our DFT code the bands. Our own scripts find the share and the function's level and spread, and take spin–orbit coupling and off-mesh edges from a simpler hybrid.", "caveats": ["With r²SCAN's permittivity in place of a hybrid's, this version's gaps lay 0.1 eV under the published method's on average in 16 solids, and 0.3 eV under at most.", "This hexagonal YAlO₃ follows an early report. A later study finds that compound to hold carbonate."]}, "notes": ["The crystal as relaxed in r²SCAN was calculated, with no atom moved, in a hybrid based on PBE whose share of exact exchange changes smoothly with the distance between electrons, from one value to another, and is half-way at 1.3 Å. That distance, set by a range parameter of 0.2 per bohr, is held fixed. Quantum ESPRESSO and Wannier90 tuned the share, and our DFT code gave the bands.", "The share at short range was tuned on a Wannier function of the topmost isolated valence bands (9 per formula unit), the one whose mean level was highest in a first trial. Its centre is at O, and its spread is 0.97 Å².", "This is the gap of a rigid lattice. Zero-point motion narrows MgO's by 0.5 eV and LiF's by 1.2 (Miglio et al., arXiv:2011.12765; Engel et al., arXiv:2205.04265)."], "values": {"band_gap_by_the_optimally_tuned_hybrid_in_eV": 6.51, "excess_of_the_least_direct_gap_over_the_band_gap_by_the_optimally_tuned_hybrid_in_eV": 0.36, "tuned_share_of_exact_exchange_at_short_range_in_%": 30.6, "spread_of_the_Wannier_function_that_it's_tuned_on_in_Å²": 0.97}, "structure": {"cell": {"a": 3.456, "c": 11.365}, "sites": [["Y", "2a", 0, 0, 0], ["Al", "2c", "1/3", "2/3", 0.25], ["O", "2b", 0, 0, 0.25], ["O", "4f", "1/3", "2/3", 0.0916]], "relaxed_in": "r²SCAN", "starting_structure": "a calculated one from the Materials Project"}, "notes_on_the_results": {"notes": ["At long range the share is 28.2%, the inverse of the electronic permittivity, which by perturbation theory in r²SCAN is 3.54, the mean of the principal values 3.43, 3.60 and 3.60.", "In exact theory, taking an electron out of the highest filled level costs just that level's depth. A solid's bands are too spread out to show whether a hybrid obeys this, so it is asked of the function. In a cell of 70 atoms, with 0.60 eV added for the hole's periodic images, taking the electron out cost 0.16 eV more than the depth at a share of 27%, and 0.02 eV less than the depth at a share of 31%. A straight line through those gives the tuned share, 30.6%. An error of a tenth in the images' term would move that by 1.4 points.", "Band gap in the tuned hybrid, with spin–orbit coupling: 6.51 eV, indirect, from K to Γ. The least direct gap is 6.87 eV, at Γ. Without the coupling the band gap is the same."]}, "run_times": {"this_calculation": ["Our DFT code, r²SCAN DFPT permittivity and Born charges with their ground state (10 atoms, 98 k-points, 98-point k-mesh for the density and further k-points of its own for the field's response): 20 s on 4 vCPUs (AMD EPYC).", "pydefect, image-charge correction: 2 s on 4 vCPUs (Intel Xeon).", "Our DFT code, PBE-based global hybrid single point with band energies (10 atoms, 72 k-points, bands at 1 k-point): 9 s on 16 vCPUs (AMD EPYC).", "Our DFT code, range-separated hybrid single point (10 atoms, 72 k-points): 8 s on 16 vCPUs (AMD EPYC).", "Our DFT code, r²SCAN+SOC single point with band energies (10 atoms, 72 k-points, with a search for the band edges over many further k-points): 4 s on 16 vCPUs (AMD EPYC).", "Our DFT code, PBE-based global hybrid+SOC single point (10 atoms, 72 k-points): 54 s on 16 vCPUs (Intel Xeon)."]}}